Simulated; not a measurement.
{"formula": "AgAsS", "space_group": "Pnma", "property": "effective masses", "method": {"name": "r²SCAN without spin–orbit coupling or phonons, as the bare bands' conductivity masses, averaged over each edge's carriers at 300 K", "program": "The DFT code and BoltzTraP2 26.3.1"}, "notes": ["A carrier's mass is the harmonic mean over directions.", "The distance to the next band is the least at one k-point, among the states within 0.1 eV of the edge.", "Coordinates of k are in the reciprocal axes of the conventional cell.", "The remaining notes are on the crystal's structure and ground state.", "r²SCAN puts Cu's and Ag's filled d levels too high, so such a compound's gap is typically 0.6 to 1.1 eV too narrow, and can close."], "caution": "Some of these results are doubtful; see the notes after them.", "values": {"electron_mass_mₑ": 0.29, "electron_masses_by_direction_mₑ": {"along b": 0.12, "along c": 0.83, "along a": 1.1}, "electron_density_of_states_mass_mₑ": 0.68, "effective_density_of_conduction_states_at_300_K_per_cm3": 1.4e+19, "conduction_bottom_at": "near k = (0, 0, 0.21)", "distance_to_the_next_conduction_band_eV": 0.09, "hole_mass_mₑ": 0.27, "hole_masses_by_direction_mₑ": {"along b": 0.11, "along c": 0.77, "along a": 1.1}, "hole_density_of_states_mass_mₑ": 0.41, "effective_density_of_valence_states_at_300_K_per_cm3": 6.6e+18, "valence_top_at": "Γ", "distance_to_the_next_valence_band_eV": 0.29}, "structure": {"cell": {"a": 12.024, "b": 3.862, "c": 6.052}, "sites": [["Ag", "4c", 0.165, 0.25, 0.0661], ["As", "4c", 0.0105, 0.25, 0.3649], ["S", "4c", 0.343, 0.25, 0.2902]], "relaxed_in": "r²SCAN", "starting_structure": "a calculated one from the Materials Project"}, "ground_state": {"method": "r²SCAN", "program": "dft", "energy_above_hull_meV_per_atom": 17, "magnetic_order": "none"}, "notes_on_the_results": {"notes": ["The gap of these bands, 0.11 eV, is well under HSE06's with spin–orbit coupling, 0.59, so a light band's mass is probably too light."], "on_the_method": {"known_error": "These bands' gap is far from HSE06's, which our tests don't cover, and a light band's mass can then be off by a factor of two or more."}}, "run_times": {"this_property": ["r²SCAN single point with band energies (12 atoms, 80 k-points, bands at 48 k-points): 19 s on 4 vCPUs (AMD EPYC).", "r²SCAN single point with band energies, 5 runs (12 atoms, 80 k-points): from 14 s (bands at 254 k-points) to 32 s (bands at 320 k-points) on 16 vCPUs (AMD EPYC), summing to 1.7 min.", "BoltzTraP2, band interpolation and Boltzmann transport (12 atoms, 5 bands, 644 irreducible k-points): 16 s on 4 vCPUs (Intel Xeon).", "Together these used 30 vCPU-minutes."]}}